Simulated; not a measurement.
{"formula": "NaPbPdO4", "space_group": "C2/c", "property": "magnetic ground state among collinear orders", "method": {"name": "r²SCAN", "program": "dft", "known_error": "On insulators without a U in our tests, it told rightly whether a magnet has a net moment or is an antiferromagnet in 124 of 135, missed measured ordered moments by 0.4 μB on average, and gave an order to 9 of 22 that really have none. Its competing phases and elements may have used any of our builds. Put on one zero, their energies agreed within 0.13 meV per atom in nine of ten, but about one magnetic run in fifty ended in another state."}, "notes": ["The moments are spins alone, and a site's is that within a sphere whose radius is about 0.4 of its atom's shortest bond.", "A label such as O2 counts that element's sites, in the structure's order.", "The values with spin–orbit coupling rest on a further run, with no atom moved and the spins started along c. All the others leave it out."], "caution": "Some of these results are doubtful; see the notes after them.", "values": {"magnetic_order": "antiferromagnetic", "kind_of_order_is_decided_in_this_method": true, "net_moment_μB_per_formula_unit": 0.0, "site_moments_μB": {"Pd": [0.52, -0.52], "O2": [0.18, -0.18, 0.15, -0.15]}, "with_spin_orbit": {"sizes_of_spin_moments_μB": {"Pd": 0.52, "O": {"from": 0.01, "to": 0.17}}}, "without_it_on_the_same_k_points": {"sizes_of_spin_moments_μB": {"Pd": 0.52, "O": {"from": 0.01, "to": 0.18}}}, "list_of_orders_from_another_structure_or_filling": [{"order": "the ground state's order (spins opposed in half of the Pd–Pd pairs at 3.30 Å, half at 5.56 Å and all at 6.74 Å)", "energy_meV_per_magnetic_atom": -5.6}, {"order": "spins opposed in all of the Pd–Pd pairs at 3.30 Å, half at 5.56 Å and all at 6.74 Å", "energy_meV_per_magnetic_atom": -4.9}, {"order": "spins opposed in half of the Pd–Pd pairs at 3.30 Å, half at 5.56 Å and none at 6.74 Å", "energy_meV_per_magnetic_atom": -4.7}, {"order": "spins opposed in all of the Pd–Pd pairs at 3.30 Å, all at 5.56 Å and none at 6.74 Å", "energy_meV_per_magnetic_atom": -3.3}, {"order": "parallel spins", "energy_meV_per_magnetic_atom": 0}]}, "structure": {"cell": {"a": 9.195, "b": 8.87, "c": 6.646, "beta": 133.14}, "sites": [["Na", "4e", 0, 0.3682, 0.25], ["Pb", "4c", 0.25, 0.25, 0], ["Pd", "4a", 0, 0, 0], ["O", "8f", 0.011, 0.2284, 0.5397], ["O", "8f", 0.2113, 0.0086, 0.9824]], "relaxed_in": "r²SCAN", "starting_structure": "a calculated one from the Alexandria database"}, "ground_state": {"method": "r²SCAN", "program": "dft", "energy_above_hull_meV_per_atom": 54}, "notes_on_the_results": {"notes": ["By their coarse meshes of k-points, the list's energies can be several meV off.", "The runs in the list of orders had another structure, spin state or filling of the orbitals than the ground state, so their energies don't measure the coupling of its spins.", "The crystal's relaxation began in space group Imma with 14 atoms in the primitive cell, and didn't keep that symmetry.", "Spins are parallel out to 3.31 Å, and opposed in all of the Pd–Pd pairs at 3.34 Å.", "This is the lowest state found from 11 collinear starts. The list's distances and energies, per Pd, are from rougher runs with fewer k-points, on the structure to which parallel spins first relaxed. With the two compared states relaxed and with the full k-points, this state lies 1.4 meV per Pd below parallel spins. The list leaves out further states, from +0.8 up.", "Parallel spins gain 125 meV per Pd by a distortion that changes the crystal's symmetry, to which an opposed order led, and the comparison allows for that.", "Without a U, the gap in r²SCAN of a compound with moments on an open d shell can be several times too narrow."]}}